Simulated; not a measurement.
{"formula": "Tl3DyBi2Se6", "space_group": "C2/m", "property": "effective masses", "method": {"name": "r²SCAN+rVV10 without spin–orbit coupling or phonons, as the bare bands' conductivity masses, averaged over each edge's carriers at 300 K", "program": "Our DFT code and BoltzTraP2 26.3.1", "known_error": "We have no test with 4f electrons in the core, and in our tests on two lead chalcogenides, of whose gaps spin–orbit coupling takes much, masses without it were about four times the measured ones or more."}, "notes": ["A carrier's mass is the harmonic mean over directions.", "The distance to the next band is the least at one k-point, among the states within 0.1 eV of the edge.", "Spin–orbit coupling on its heavy atoms can change the masses markedly.", "Real 4f levels, which are left out, can lie within the gap, and then take the place of a band edge.", "Coordinates of k are in the reciprocal axes of the conventional cell.", "The remaining notes are on the crystal's structure and ground state.", "Dy is calculated as trivalent, with its 4f electrons held in the core, so their moment and levels are left out. Its PAW file is pslibrary's, regenerated with an added f projector that was set by agreement with VASP.", "Without spin–orbit coupling, the gap in r²SCAN+rVV10 of a compound of Pb, Bi or Po can be far wider than the real one, as it is in PbTe and Bi₂Te₃.", "With spin–orbit coupling a gap in r²SCAN+rVV10 is usually too narrow, so it needn't be nearer the real one than the gap without.", "The ground state's values with spin–orbit coupling are our DFT code's without it, plus the changes that VASP finds in r²SCAN, since our DFT code can't add it with our PAW files that hold 4f electrons in the core."], "caution": "Some of these results are doubtful; see the notes after them.", "structure": {"cell": {"a": 7.298, "b": 12.644, "c": 7.968, "beta": 107.76}, "sites": [["Tl", "2a", 0, 0, 0], ["Tl", "4g", 0, 0.3325, 0], ["Dy", "2d", 0, 0.5, 0.5], ["Bi", "4h", 0, 0.1664, 0.5], ["Se", "4i", 0.2452, 0, 0.7131], ["Se", "8j", 0.2336, 0.3371, 0.7131]], "relaxed_in": "r²SCAN+rVV10", "starting_structure": "a calculated one from the Alexandria database"}, "values": {"electron_mass_mₑ": 0.26, "electron_masses_by_direction_mₑ": {"at 12° from [10−1]": 0.16, "along b": 0.32, "at 17° from [101]": 0.41}, "electron_density_of_states_mass_mₑ": 0.3, "effective_density_of_conduction_states_at_300_K_per_cm3": 4.2e+18, "conduction_bottom_at": "zone-boundary point k = (0, 1, 0)", "distance_to_the_next_conduction_band_eV": 0.79, "hole_mass_mₑ": 0.79, "hole_masses_by_direction_mₑ": {"at 9° from the normal to the ab plane": 0.51, "at 9° from a": 0.99, "along b": 1.2}, "hole_density_of_states_mass_mₑ": 0.99, "effective_density_of_valence_states_at_300_K_per_cm3": 2.5e+19, "valence_top_at": "zone-boundary point k = (0, 0, 0.5)", "distance_to_the_next_valence_band_eV": 0.76}, "ground_state": {"method": "r²SCAN+rVV10", "program": "our DFT code", "energy_above_hull_meV_per_atom": 3, "magnetic_order_without_4f_moments": "none"}, "notes_on_the_results": {"notes": ["Spin–orbit coupling, which is left out, may take much of so narrow a gap or invert it, which would make these masses false.", "The remaining notes are on the crystal's structure and ground state.", "The ground state's band edges weren't searched for again with spin–orbit coupling, so its gap with that may be too wide."]}, "run_times": {"this_property": ["Our DFT code, r²SCAN+rVV10 single point with band energies, 6 runs (12 atoms, 30 k-points): from 7 s (bands at 53 k-points) to 41 s (bands at 253 k-points) on 16 vCPUs, summing to 2.0 min.", "BoltzTraP2, band interpolation and Boltzmann transport (12 atoms, 2 bands, 774 irreducible k-points): 19 s on 4 vCPUs (AMD EPYC).", "Together these used 33 vCPU-minutes."]}}